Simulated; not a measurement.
{"formula": "Ca2P2O7·2H2O", "space_group": "P-1", "property": "relaxed structure and formation energy", "method": {"name": "r²SCAN", "program": "dft", "known_error": "On oxides and halides in our tests, it missed measured formation enthalpies by 0.07 eV per atom and volumes by 1% on average. Its competing phases and elements may have used any of our builds. Put on one zero, their energies agreed within 0.13 meV per atom in nine of ten, but about one magnetic run in fifty ended in another state."}, "notes": ["The hull is built from a list of measured and predicted phases of these elements, in the same method. Most of those were relaxed by a learned potential and then loosely by DFT, which in a few left the potential's cell as it was.", "The formation energy leaves out zero-point energy, which matters with so much hydrogen.", "A label such as Ca1 counts that element's sites, in the structure's order.", "The formation energy is relative to fcc Ca, H₂ molecules, black P (measured enthalpies usually start from red P or else from white P, which lies higher) and O₂ molecules.", "The gap in r²SCAN is typically 20 to 30% too narrow, by our tests."], "values": {"formation_energy_eV_per_atom": -2.313, "energy_above_hull_meV_per_atom": 6, "cohesive_energy_eV_per_atom": 5.01, "band_gap_eV": 5.88, "gap_is_direct": false, "least_direct_gap_eV": 5.98, "density_g_per_cm3": 2.58, "volume_Å3_per_atom": 10.99, "magnetic_order": "none", "dimensions_of_bonding": 3, "is_polar": false, "nearest_neighbours_Å": {"H–O": 0.98, "P–O": 1.5, "Ca–O": 2.28}, "neighbours": {"Ca1 and Ca2": "7 O at 2.28 to 2.64 Å", "H1": "1 O at 0.99 Å, facing 1 O at 1.74 Å (O–H···O 165°)", "H2, H3 and H4": "1 O at 0.98 Å, facing 1 O at 1.85 to 1.86 Å (O–H···O 163 to 165°)", "P1 and P2": "4 O at 1.50 to 1.63 Å", "O1": "1 P at 1.54 Å and 3 Ca (1 at 2.36, 1 at 2.47 and 1 at 2.60 Å)", "O2": "2 H at 0.98 and 0.99 Å (104° apart) and 1 Ca at 2.51 Å", "O3, O8 and O9": "1 P at 1.52 Å and 2 Ca at 2.31 to 2.45 Å", "O4": "2 H at 0.98 Å (103° apart) and 2 Ca at 2.59 and 2.64 Å (Ca–O–Ca 129°)", "O5 and O7": "1 P at 1.50 to 1.52 Å and 1 Ca at 2.28 to 2.37 Å", "O6": "2 P at 1.62 and 1.63 Å (122° apart)"}, "shortest_distances_of_other_pairs_Å": {"Ca–Ca": 3.76}, "lowest_mixture_of_other_formulas": [{"formula": "CaHPO4", "space_group": "P1", "share_of_atoms": 0.824, "formation_energy_eV_per_atom": -2.592, "structure_is_from": "the Materials Project"}, {"formula": "H2O", "space_group": "Cmc2_1", "share_of_atoms": 0.176, "formation_energy_eV_per_atom": -1.045, "structure_is_from": "the Materials Project"}], "energy_above_that_mixture_meV_per_atom": 6}, "measured": ["Measured at an unlisted temperature: a = 6.691 Å, b = 7.365 Å, c = 8.287 Å, α = 84.99°, β = 77.04° and γ = 72.73° (Mandel, Acta Crystallographica B 31, 1730, 1975; COD 2106709). The relaxed volume is 1.6% smaller. In the measured cell, the relaxed fractional coordinates put every atom but H within 0.06 Å of its measured place, and every H within 0.24 Å. A measured place of H is often rough, above all where it was found with X-rays, which hardly see H and put it too near the atom that it is bonded to.", "Measured: density 2.51 g/cm³ (triclinic).", "Measured: density 2.55 g/cm³ (single crystal).", "Measured: volume 11.17 Å³/atom (diffraction)."], "structure": {"cell": {"a": 6.679, "b": 7.322, "c": 8.213, "alpha": 85.09, "beta": 77.26, "gamma": 72.56}, "sites": [["Ca", "2i", 0.1905, 0.2523, 0.0057], ["Ca", "2i", 0.2384, 0.6404, 0.2565], ["H", "2i", 0.1646, 0.2729, 0.5224], ["H", "2i", 0.1919, 0.0893, 0.6356], ["H", "2i", 0.1735, 0.0533, 0.3544], ["H", "2i", 0.3995, 0.9863, 0.2432], ["P", "2i", 0.2406, 0.5078, 0.6864], ["P", "2i", 0.3334, 0.7879, 0.8534], ["O", "2i", 0.0222, 0.5118, 0.7992], ["O", "2i", 0.101, 0.1673, 0.5615], ["O", "2i", 0.1588, 0.7605, -0.0008], ["O", "2i", 0.2483, 0.9996, 0.2444], ["O", "2i", 0.248, 0.4783, 0.5061], ["O", "2i", 0.2762, 0.7165, 0.6919], ["O", "2i", 0.3221, 0.9975, 0.8152], ["O", "2i", 0.4108, 0.3627, 0.7637], ["O", "2i", 0.4427, 0.3306, 0.1296]], "relaxed_in": "r²SCAN", "before_relaxation": {"source": "a measured one from the Crystallography Open Database", "space_group": "P-1", "cell": {"a": 6.691, "b": 7.365, "c": 8.287, "alpha": 84.99, "beta": 77.04, "gamma": 72.73}, "sites": [["Ca", "2i", 0.19, 0.2515, 0.0056], ["Ca", "2i", 0.2397, 0.6355, 0.2566], ["H", "2i", 0.1499, 0.2474, 0.5315], ["H", "2i", 0.1755, 0.0879, 0.6234], ["H", "2i", 0.1901, 0.0281, 0.3352], ["H", "2i", 0.3859, 0.9777, 0.244], ["P", "2i", 0.2399, 0.5107, 0.6873], ["P", "2i", 0.3333, 0.7876, 0.8559], ["O", "2i", 0.021, 0.5151, 0.7984], ["O", "2i", 0.1005, 0.1666, 0.5652], ["O", "2i", 0.1607, 0.7574, 0.0007], ["O", "2i", 0.2467, 0.9969, 0.2433], ["O", "2i", 0.2484, 0.4832, 0.5085], ["O", "2i", 0.2768, 0.7175, 0.6956], ["O", "2i", 0.3209, 0.9961, 0.8204], ["O", "2i", 0.4019, 0.3654, 0.7632], ["O", "2i", 0.4434, 0.3288, 0.1287]]}}, "notes_on_the_results": {"notes": ["DFT reaches this structure both by itself and after a learned potential has taken the relaxation's first steps. No distortion of lower symmetry was looked for, except any that an order of spins or orbitals brings, so the crystal may be unstable against one.", "Through its 7 O, Ca1 shares edges with 3 Ca and 1 P, and corners with 2 Ca and 4 P. Through its 7 O, Ca2 shares edges with 2 Ca, and corners with 2 Ca and 5 P. Through its 4 O, P1 shares an edge with 1 Ca, and corners with 4 Ca and 1 P (P–O–P 122°). Through its 4 O, P2 shares corners with 5 Ca and 1 P (P–O–P 122°).", "Another structure of this formula, in space group P2_1/c, lies 4 meV per atom above the crystal, which counts as a tie, and has nearly the same volume.", "The relaxed crystal is itself among the listed phases, one from the Materials Project, and the Materials Project or the COD lists a sample in its space group.", "No moments survive from a start with parallel spins.", "The band gap is indirect, from the zone-boundary point k = (0, 0.5, 0.5) to Γ. The least direct gap lies at Γ. Here k is in the reciprocal axes of the conventional cell."]}, "run_times": {"relaxation_and_ground_state": ["The learned potential PET-MAD, first guess at the structure, which DFT may not use (34 atoms): 17 s on 4 vCPUs (AMD EPYC).", "r²SCAN single point, 3 runs (34 atoms): from 15 s (32 k-points, spin-polarised) to 29 s (120 k-points) on 16 vCPUs (AMD EPYC), summing to 63 s.", "r²SCAN relaxation, 2 runs (34 atoms): 16 s (18 k-points, 9 steps) and 17 s (32 k-points, 6 steps) on 16 vCPUs (AMD EPYC).", "r²SCAN single point with band energies, 3 runs (34 atoms, 32 k-points): from 10 s (bands at 15 k-points) to 20 s (bands at 105 k-points) on 16 vCPUs (AMD EPYC), summing to 48 s.", "Together these used 40 vCPU-minutes."]}}